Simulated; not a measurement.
{"formula": "YScTe3", "space_group": "P2_1/m", "property": "orbital make-up of the electronic states", "method": {"name": "r²SCAN+rVV10, with Löwdin's projections of the states", "program": "our DFT code", "known_error": "In our tests on 61 crystals, our DFT code and VASP agreed within 0.05 eV on a centre and 1 point on a share nine times in ten, but another choice of orbitals often changes a share by 10 to 60% of itself, and typically moves a centre by 0.1 eV, or by 0.3 for an early metal's d and 0.7 for a metal's p."}, "notes": ["Our DFT code projects the states on free atoms' orbitals, made orthogonal by Löwdin's method, and our own script averages over energy, so counts and shares are approximate.", "A shell's centre is the mean energy of the middle 80% of its filled states, over all its element's atoms, and its marks are the means around their 10% and 90% points. Its count includes its share of the bonds, so a formally empty shell has one too.", "Energies are from the valence-band top, and states are counted down to −17 eV. A shell may have gaps between its marks, so its centre is a mean and needn't be a level. Weight in a distant band can pull a mark far out, and the centre too.", "The shares of the highest filled and the lowest empty state are means over any states that are degenerate with them. Those within 0.3 eV can differ, since a flatter band nearby can outweigh that state.", "The rest of the states lies in shells that aren't named, such as most elements' outer s, or in no orbital, as between the atoms. Most metals' empty p shells aren't projected on, so their neighbours' counts and shares take in part of that weight.", "The d shells of Y and Sc are wide enough to take in part of the neighbours' states, so their weight in the filled states can be too high.", "These states are calculated without spin–orbit coupling, which would split Te 5p.", "The remaining notes are on the crystal's structure and ground state.", "Without spin–orbit coupling, a narrow gap in r²SCAN+rVV10 of a compound of Sb, Te, Hg or Tl can be too wide as well as too narrow.", "With spin–orbit coupling a gap in r²SCAN+rVV10 is usually too narrow, so it needn't be nearer the real one than the gap without."], "values": {"filled_shells": {"Y 4d": {"electrons_per_atom": 1.9, "centre_eV": null, "lower_mark_eV": null, "upper_mark_eV": -0.9}, "Sc 3d": {"electrons_per_atom": 1.7, "centre_eV": null, "lower_mark_eV": null, "upper_mark_eV": -1.2}, "Te 5s": {"electrons_per_atom": 1.8, "centre_eV": -10.68, "lower_mark_eV": -11.4, "upper_mark_eV": -9.2}, "Te 5p": {"electrons_per_atom": 4.6, "centre_eV": -2.24, "lower_mark_eV": -3.9, "upper_mark_eV": -0.9}}, "shares_within_0.3_eV_of_the_valence_band_top_percent": {"Te 5p": 83, "Y 4d": 9, "Sc 3d": 4, "Te 5s": 1, "the rest": 2}, "shares_within_0.3_eV_of_the_conduction_band_bottom_percent": {"Sc 3d": 76, "Y 4d": 11, "Te 5p": 7, "Te 5s": 1, "the rest": 6}, "shares_of_the_highest_filled_state_percent": {"Te 5p": 85, "Y 4d": 8, "Sc 3d": 4, "Te 5s": 1, "the rest": 2}, "shares_of_the_lowest_empty_state_percent": {"Sc 3d": 72, "Y 4d": 12, "Te 5p": 7, "Te 5s": 1, "the rest": 8}}, "structure": {"cell": {"a": 7.252, "b": 4.233, "c": 10.797, "beta": 101.26}, "sites": [["Y", "2e", 0.1396, 0.25, 0.1485], ["Sc", "2e", 0.2701, 0.25, 0.5111], ["Te", "2e", 0.5319, 0.25, 0.3365], ["Te", "2e", 0.7403, 0.25, 0.0103], ["Te", "2e", 0.9571, 0.25, 0.6504]], "relaxed_in": "r²SCAN+rVV10", "starting_structure": "a calculated one from the Alexandria database"}, "ground_state": {"method": "r²SCAN+rVV10", "program": "our DFT code", "energy_above_hull_meV_per_atom": 42, "magnetic_order": "none"}, "notes_on_the_results": {"notes": ["Part of Y 4d lies far down, among the s bands, which pull its lower mark down to −8.8 eV, and can pull its centre too, which comes out at −2.55 eV, so neither is given as a value.", "Part of Sc 3d lies far down, among the s bands, which pull its lower mark down to −6.9 eV, and can pull its centre too, which comes out at −2.46 eV, so neither is given as a value."]}, "run_times": {"this_property": ["Our DFT code, r²SCAN+rVV10 single point with density of states (10 atoms, 84 k-points, 624-point k-mesh for the density of states): 29 s on 16 vCPUs (AMD EPYC)."]}}